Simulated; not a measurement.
{"formula": "Na2CdGe2Se6", "space_group": "Cc", "property": "the band gap as a Kohn–Sham gap plus an explicit derivative discontinuity", "method": {"name": "the GLLB-SC potential, starting from the crystal as relaxed in r²SCAN+rVV10", "program": "GPAW 26.7.0", "run_in": "GLLB-SC", "in_general": "Kuisma and colleagues' potential (2010) models exact exchange, and jumps when an electron is added. It runs self-consistently on the ground state's structure, in any antiferromagnetic order, without spin–orbit coupling. Against measured gaps (Tran and Blaha's list, 2017), at measured cells, ours err by 0.35 eV without bias for 29 common s–p semiconductors. They average 0.8 eV too high for 19 wide-gap insulators, and 0.9 too low for four copper(I) compounds. GPAW gives the levels and the discontinuity, and our own scripts find the band edges. Any check in JDFTx uses pseudopotentials from an atomic solver of our own, since it can't read GPAW's files."}, "values": {"band_gap_in_GLLB-SC_in_eV": 2.79, "excess_of_the_least_direct_gap_over_the_band_gap_in_GLLB-SC_in_eV": 0}, "structure": {"cell": {"a": 7.542, "b": 13.22, "c": 12.11, "beta": 98.49}, "sites": [["Na", "4a", 0, 0.0042, 0], ["Na", "4a", 0.1095, 0.3009, 0.633], ["Cd", "4a", 0.1692, 0.2515, 0.2906], ["Ge", "4a", 0.0483, 0.3599, 0.0106], ["Ge", "4a", 0.3589, 0.0228, 0.7623], ["Se", "4a", 0.0892, 0.0581, 0.2732], ["Se", "4a", 0.1279, 0.4333, 0.8438], ["Se", "4a", 0.3158, 0.3449, 0.1322], ["Se", "4a", 0.3433, 0.1884, 0.8182], ["Se", "4a", 0.3755, 0.2865, 0.4835], ["Se", "4a", 0.3898, 0.0034, 0.0697]], "relaxed_in": "r²SCAN+rVV10", "starting_structure": "a measured one from the Crystallography Open Database"}, "notes_on_the_results": {"notes": ["Band gap in GLLB-SC, by GPAW, on the structure that r²SCAN+rVV10 gave: 2.79 eV, direct, at Γ.", "The Kohn–Sham levels lie 1.97 eV apart, and the derivative discontinuity raises the empty ones by 0.82 eV.", "Band gap in r²SCAN+rVV10 itself, by our DFT code in the ground state: 1.91 eV, direct, at Γ."]}, "run_times": {"this_calculation": ["GPAW, GLLB-SC ground state and band-edge search (22 atoms, 18 k-points): 6.7 min on 16 vCPUs (AMD EPYC)."]}}